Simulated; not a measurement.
{"formula": "Hf4RhCu3", "space_group": "Pmmm", "property": "orbital make-up of the electronic states", "method": {"name": "r²SCAN, with Löwdin's projections of the states", "program": "our DFT code", "known_error": "In our tests on 61 crystals, our DFT code and VASP agreed within 0.05 eV on a centre and 1 point on a share nine times in ten, but another choice of orbitals often changes a share by 10 to 60% of itself, and typically moves a centre by 0.1 eV, or by 0.3 for an early metal's d and 0.7 for a metal's p."}, "notes": ["Our DFT code projects the states on free atoms' orbitals, made orthogonal by Löwdin's method, and our own script averages over energy, so counts and shares are approximate.", "A shell's centre is the mean energy of the middle 80% of its filled states, over all its element's atoms, and its marks are the means around their 10% and 90% points. Its count includes its share of the bonds, so a formally empty shell has one too.", "Energies are from the Fermi level, and states are counted down to −12 eV, or −17 for Hf 5d. A shell may have gaps between its marks, so its centre is a mean and needn't be a level. Weight in a distant band can pull a mark far out, and the centre too.", "Densities of states are of both spins, and are converged to about 5%, except beside narrow peaks and in dips. Those at the Fermi level are averaged over about 0.1 eV, so beside a steep edge they take in its tail.", "The rest of the states lies in shells that aren't named, such as most elements' outer s, or in no orbital, as between the atoms. Most metals' empty p shells aren't projected on, so their neighbours' counts and shares take in part of that weight.", "These states are calculated without spin–orbit coupling, which would split Hf 5d."], "caution": "The crystal's structure or ground state is in some doubt; see the notes after the results.", "values": {"filled_shells": {"Hf 5d": {"electrons_per_atom": 3.1, "centre_eV": -2.45, "lower_mark_eV": -4.9, "upper_mark_eV": -0.3}, "Rh 4d": {"electrons_per_atom": 8.3, "centre_eV": -3.41, "lower_mark_eV": -4.7, "upper_mark_eV": -1.9}, "Cu 3d": {"electrons_per_atom": 9.6, "centre_eV": -3.51, "lower_mark_eV": -4.3, "upper_mark_eV": -2.5}}, "states_at_the_fermi_level_per_eV_per_atom": 0.84, "mean_states_per_eV_per_atom_in_ranges_from_the_fermi_level": {"−1.5 to 0 eV": 0.67, "−0.3 to 0 eV": 0.91, "0 to 0.3 eV": 0.79, "0 to 1.5 eV": 0.77}, "shares_at_the_fermi_level_percent": {"Hf 5d": 69, "Cu 3d": 9, "Rh 4d": 5, "the rest": 17}, "states_at_the_fermi_level_per_eV_per_atom_of_its_element": {"Hf 5d": 1.16, "Rh 4d": 0.32, "Cu 3d": 0.2}}, "structure": {"cell": {"a": 3.268, "b": 4.544, "c": 9.066}, "sites": [["Hf", "1a", 0, 0, 0], ["Hf", "1c", 0, 0, 0.5], ["Hf", "2r", 0, 0.5, 0.2503], ["Rh", "1f", 0.5, 0.5, 0], ["Cu", "1h", 0.5, 0.5, 0.5], ["Cu", "2s", 0.5, 0, 0.2541]], "relaxed_in": "r²SCAN", "starting_structure": "a calculated one from the Alexandria database"}, "ground_state": {"method": "r²SCAN", "program": "our DFT code", "energy_above_hull_meV_per_atom": 65, "magnetic_order": "antiferromagnetic", "kind_of_order_is_decided_in_this_method": false}, "notes_on_the_results": {"notes": ["Within 1.5 eV of the Fermi level the density of states, per eV and atom and averaged over about 0.1 eV, is highest (1.00) at the upper end of that range. Within 1.5 eV of the Fermi level it is lowest (0.49) at the lower end of that range.", "The remaining notes are on the crystal's structure and ground state.", "The magnetic order is undecided, since the lowest states are too close to rank with confidence. DFT often gives a metal weak moments that the real one lacks, so this one's may not be real."]}, "run_times": {"this_property": ["Our DFT code, r²SCAN single point with density of states (16 atoms, 264 k-points, 1,200-point k-mesh for the density of states, spin-polarised): 3.4 min on 16 vCPUs (AMD EPYC)."]}}